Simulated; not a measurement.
{"material": "amorphous SiO₂/largely crystalline HfO₂ with an oxide layer of Bi", "family": "dipole layers between amorphous silica and largely crystalline hafnia", "design": {"dopant": "Bi", "codopant": null, "share": 50}, "added_cations_1e14_per_cm2": {"Bi": 7.26}, "method": "Learned potentials made this structure. NEP89 quenched the two films, and PET-MAD relaxed them, and then, with every mass set to 25 u, melted the middle of the stack at 5000 K, held it at 3200 K for 4.5 ps, cooled it to 1400 K in 9 ps and then to 100 K, and relaxed it. r²SCAN at 500 eV (PAW, Γ point, dipole correction) then relaxed it for up to 12 steps, towards 0.12 eV/Å. Atoms tagged 0 stayed where the potentials put them, and those tagged 2 moved as one body. The undoped stacks' and crystalline oxides' values were calculated beforehand in the DFT code, with the same PAW files. A threshold shift is the vacuum step of a blank, which is the same stack with a layer of HfO₂, less this stack's.", "check_against_measurements": "This method missed its check: for six elements, differences between mean shifts were 0.32 V off, where 0.25 was allowed and predicting no change gives 0.44. That supports a large change's direction, and not its size. The other quantities are unchecked. No measured shift was compared for Bi.", "limits": "There is no silicon channel, gate metal or fixed charge, and the layer was put at the interface by hand. The potentials have no explicit long-range electrostatics. PET-MAD's energies favour large dipoles more than r²SCAN's do, so it probably exaggerates differences between layers. The slab's free faces can set its gap. The melt's height is fixed by an assumed volume for each oxide, which the added thickness mostly repeats.", "note": "This is one small glass. Its step scatters from glass to glass by 0.6 to 1.2 V, depending on the layer, so only the mean of many is a prediction. A state's shares are as the DFT code divides it among the atoms, and another division would give other shares.", "zero_of_the_shifts": "The blank only adds HfO₂ to HfO₂, which should shift nothing, yet its vacuum step lies 0.26 ± 0.05 V from that of the stack with no layer, for an unknown cause. So the zero of these shifts is unsure by about that much, and those from the blank were mostly more negative than the measured ones.", "threshold_shift_of_all_cells_V": {"mean": -0.673, "standard_error": 0.064, "cells": 128, "mean_from_the_stack_with_no_layer": -0.408}, "r2SCAN": {"vacuum_step_hafnia_less_silica_eV": -0.524, "slab_gap_eV": 3.19, "highest_filled_state_shares": {"O": 0.95, "Si": 0.0, "Hf": 0.04, "Bi": 0.0}, "lowest_empty_state_shares": {"O": 0.44, "Si": 0.01, "Hf": 0.05, "Bi": 0.5}, "threshold_shift_V": -1.42, "largest_force_left_eV_per_angstrom": 0.088, "dopants": {"Bi": {"effective_coordination_number": 3.48, "oxygen_bond_angstrom": 2.175, "share_of_its_oxygens_on_Si": 0.21, "share_of_its_oxygens_on_Hf": 0.83}}, "Si_O_Si_bridges": 43, "oxygens_on_one_Si": 10, "O_O_bonds": 0}, "structure_from_the_learned_potentials": {"cell_angstrom": [10.5, 10.5, 30.0], "elements": "O O O O O Si Si O Si Si Si Si O O O O O O Si O O O Si O Si Si O Si Si O O O O O O Si O O O O Si O O O O Si Si Si O O O Si Si Si O O O O O O O Si O O O Si O O Si Si O O Hf Hf O Hf Hf O Hf O O O O O Hf O O O O Hf O O Hf Hf Hf Hf Hf O Hf O O Hf Hf O O O O O O O O Hf O O Hf O Hf O O O O O Hf O O Hf O O O O O Hf O O O O Hf O Hf O O O Hf O O Bi O O O O O O O Bi O O Bi Bi O Bi O Bi Bi Bi", "tags": "11100010101011010011110001001100010111001110101101010011110111000111000021212112221112111112212111112221211122222222222121111112212221112112122211111111111111111111", "positions_angstrom": [[8.273, 0.982, 10.37], [1.249, 8.008, 10.008], [10.307, 7.804, 12.378], [3.056, 2.138, 5.475], [9.836, 2.84, 7.768], [6.588, 8.017, 8.724], [9.326, 6.469, 12.313], [6.633, 6.939, 7.52], [2.787, 8.232, 9.532], [5.746, 5.693, 7.032], [5.031, 3.794, 11.496], [9.728, 3.36, 6.213], [9.476, 9.249, 10.47], [3.574, 1.357, 14.234], [7.892, 8.933, 8.57], [2.683, 1.546, 11.718], [4.562, 0.267, 6.642], [6.863, 2.815, 7.708], [6.368, 6.722, 11.677], [1.676, 3.567, 13.556], [8.172, 2.79, 12.463], [6.451, 7.286, 10.161], [1.737, 2.535, 6.308], [1.404, 1.349, 7.385], [3.181, 6.99, 6.888], [10.419, 4.844, 10.093], [0.522, 5.616, 8.717], [4.098, 9.515, 7.509], [0.323, 8.703, 11.126], [3.701, 5.994, 15.009], [2.936, 9.624, 8.66], [5.341, 8.984, 8.398], [10.031, 4.957, 6.338], [1.124, 9.998, 11.716], [1.696, 6.51, 6.486], [1.204, 1.077, 11.307], [3.635, 8.338, 10.885], [3.563, 4.412, 11.738], [3.284, 7.019, 8.522], [5.412, 4.876, 8.394], [3.994, 1.277, 12.697], [0.824, 1.398, 9.777], [5.997, 5.113, 11.741], [1.871, 3.975, 7.077], [5.09, 2.496, 12.495], [6.883, 3.196, 6.113], [2.089, 4.664, 12.384], [0.359, 4.811, 16.965], [3.531, 8.483, 6.386], [1.898, 6.132, 12.968], [0.426, 2.668, 5.353], [4.162, 8.744, 12.365], [5.512, 3.273, 8.508], [0.095, 1.511, 8.34], [9.497, 5.983, 10.772], [7.779, 6.939, 12.443], [1.134, 4.441, 11.071], [9.637, 5.407, 13.466], [6.562, 4.777, 5.983], [4.653, 10.321, 12.328], [10.385, 1.776, 12.01], [8.668, 10.139, 9.42], [9.449, 0.382, 8.242], [4.343, 6.039, 6.308], [8.344, 2.953, 5.505], [8.967, 2.263, 11.177], [5.402, 3.049, 10.092], [5.375, 7.651, 12.57], [0.892, 5.282, 7.178], [4.426, 1.811, 6.266], [4.299, 2.592, 7.689], [5.72, 2.302, 5.418], [7.41, 1.886, 24.217], [2.052, 7.278, 14.617], [2.157, 0.743, 24.637], [0.556, 5.514, 20.263], [3.91, 1.893, 24.217], [5.412, 4.451, 20.928], [3.092, 5.733, 17.18], [2.154, 5.996, 24.645], [0.407, 3.146, 22.638], [9.157, 8.436, 24.586], [5.579, 3.145, 15.598], [9.708, 7.03, 20.356], [3.676, 3.265, 20.531], [5.662, 0.742, 24.64], [7.679, 1.778, 19.42], [3.008, 1.545, 17.067], [2.166, 9.625, 20.955], [0.355, 8.677, 20.485], [0.478, 8.464, 15.141], [0.405, 5.672, 22.83], [3.905, 7.146, 24.214], [3.698, 8.222, 20.446], [9.158, 9.804, 23.108], [4.671, 2.828, 17.484], [8.334, 3.169, 17.865], [0.573, 3.39, 16.225], [2.218, 2.378, 15.321], [5.91, 1.025, 17.228], [9.155, 5.994, 24.647], [0.406, 1.889, 24.218], [5.659, 9.807, 23.112], [8.262, 2.497, 16.009], [5.657, 5.998, 24.644], [2.161, 4.566, 21.052], [10.5, 9.306, 18.586], [4.257, 9.562, 18.933], [7.41, 0.421, 22.819], [5.657, 3.185, 24.592], [9.158, 3.181, 24.6], [2.156, 9.81, 23.108], [2.154, 8.438, 24.58], [0.406, 8.398, 22.628], [7.408, 7.143, 24.217], [0.406, 0.424, 22.822], [9.157, 4.553, 23.125], [7.417, 3.144, 22.638], [5.653, 8.439, 24.586], [4.767, 1.923, 19.415], [3.908, 8.398, 22.628], [8.576, 10.043, 16.01], [5.711, 5.611, 19.29], [9.295, 4.897, 17.359], [2.118, 2.053, 20.112], [6.146, 0.449, 19.3], [1.224, 5.096, 18.36], [7.412, 8.393, 22.63], [3.906, 5.671, 22.831], [5.524, 7.252, 20.728], [3.911, 0.424, 22.824], [5.657, 4.559, 23.122], [2.159, 3.184, 24.592], [9.073, 9.563, 21.022], [3.903, 4.338, 18.736], [4.05, 6.943, 18.742], [0.405, 7.145, 24.214], [3.264, 3.898, 16.346], [7.395, 8.134, 20.499], [9.156, 0.738, 24.638], [9.47, 4.28, 20.805], [7.409, 5.67, 22.831], [2.154, 4.557, 23.121], [3.909, 3.146, 22.635], [5.942, 9.808, 20.95], [4.726, 8.434, 17.212], [1.866, 7.18, 20.316], [3.134, 8.603, 13.579], [0.71, 1.1, 14.96], [5.313, 5.967, 16.985], [7.386, 6.63, 19.149], [7.362, 9.299, 18.732], [6.503, 3.894, 18.165], [5.627, 5.247, 15.034], [10.124, 2.358, 18.723], [9.448, 3.484, 10.168], [9.818, 3.339, 13.986], [6.722, 1.291, 15.313], [1.169, 5.9, 16.06], [1.463, 0.986, 18.506], [2.856, 7.796, 16.59], [9.435, 2.127, 20.769], [8.957, 8.49, 17.434], [9.97, 10.033, 14.344]]}, "structure_after_r2SCAN": {"cell_angstrom": [10.5, 10.5, 30.0], "elements": "O O O O O Si Si O Si Si Si Si O O O O O O Si O O O Si O Si Si O Si Si O O O O O O Si O O O O Si O O O O Si Si Si O O O Si Si Si O O O O O O O Si O O O Si O O Si Si O O Hf Hf O Hf Hf O Hf O O O O O Hf O O O O Hf O O Hf Hf Hf Hf Hf O Hf O O Hf Hf O O O O O O O O Hf O O Hf O Hf O O O O O Hf O O Hf O O O O O Hf O O O O Hf O Hf O O O Hf O O Bi O O O O O O O Bi O O Bi Bi O Bi O Bi Bi Bi", "tags": "11100010101011010011110001001100010111001110101101010011110111000111000021212112221112111112212111112221211122222222222121111112212221112112122211111111111111111111", "positions_angstrom": [[8.306, 0.964, 10.393], [1.28, 7.979, 10.014], [10.35, 7.826, 12.376], [3.056, 2.138, 5.475], [9.836, 2.84, 7.768], [6.588, 8.017, 8.724], [9.378, 6.481, 12.336], [6.633, 6.939, 7.52], [2.804, 8.231, 9.53], [5.746, 5.693, 7.032], [5.086, 3.827, 11.46], [9.728, 3.36, 6.213], [9.507, 9.224, 10.437], [3.686, 1.308, 14.183], [7.892, 8.933, 8.57], [2.744, 1.539, 11.67], [4.562, 0.267, 6.642], [6.863, 2.815, 7.708], [6.429, 6.742, 11.67], [1.866, 3.615, 13.494], [8.207, 2.721, 12.518], [6.484, 7.284, 10.152], [1.737, 2.535, 6.308], [1.404, 1.349, 7.385], [3.181, 6.99, 6.888], [10.438, 4.838, 10.103], [0.522, 5.616, 8.717], [4.098, 9.515, 7.509], [0.353, 8.704, 11.107], [3.835, 6.126, 14.874], [2.936, 9.624, 8.66], [5.341, 8.984, 8.398], [10.031, 4.957, 6.338], [1.171, 10.003, 11.658], [1.696, 6.51, 6.486], [1.254, 1.088, 11.275], [3.705, 8.338, 10.84], [3.634, 4.485, 11.619], [3.284, 7.019, 8.522], [5.412, 4.876, 8.394], [4.068, 1.285, 12.635], [0.852, 1.413, 9.755], [6.074, 5.128, 11.724], [1.871, 3.975, 7.077], [5.116, 2.547, 12.472], [6.883, 3.196, 6.113], [2.178, 4.716, 12.316], [0.539, 4.9, 16.852], [3.531, 8.483, 6.386], [1.98, 6.197, 12.87], [0.426, 2.668, 5.353], [4.244, 8.794, 12.296], [5.512, 3.273, 8.508], [0.095, 1.511, 8.34], [9.535, 5.981, 10.797], [7.829, 6.964, 12.446], [1.177, 4.439, 11.048], [9.695, 5.454, 13.507], [6.562, 4.777, 5.983], [4.764, 10.359, 12.21], [10.449, 1.778, 11.996], [8.677, 10.133, 9.422], [9.449, 0.382, 8.242], [4.343, 6.039, 6.308], [8.344, 2.953, 5.505], [8.996, 2.248, 11.214], [5.459, 3.038, 10.084], [5.443, 7.696, 12.545], [0.892, 5.282, 7.178], [4.426, 1.811, 6.266], [4.299, 2.592, 7.689], [5.72, 2.302, 5.418], [7.675, 2.012, 24.001], [2.139, 7.358, 14.522], [2.422, 0.869, 24.42], [0.791, 5.621, 20.133], [4.174, 2.019, 24.001], [5.686, 4.574, 20.705], [3.284, 5.813, 17.03], [2.419, 6.122, 24.428], [0.671, 3.272, 22.422], [9.422, 8.562, 24.37], [5.794, 3.205, 15.413], [9.908, 7.133, 20.24], [3.948, 3.398, 20.341], [5.926, 0.869, 24.424], [7.883, 1.874, 19.246], [3.172, 1.666, 16.984], [2.403, 9.748, 20.697], [0.578, 8.766, 20.256], [0.582, 8.567, 15.071], [0.669, 5.798, 22.614], [4.169, 7.272, 23.998], [3.94, 8.325, 20.244], [9.422, 9.93, 22.892], [4.91, 2.918, 17.313], [8.564, 3.215, 17.708], [0.74, 3.48, 16.101], [2.387, 2.437, 15.234], [6.1, 1.093, 17.025], [9.419, 6.12, 24.431], [0.671, 2.015, 24.001], [5.923, 9.934, 22.895], [8.479, 2.547, 15.838], [5.921, 6.125, 24.428], [2.437, 4.706, 20.842], [10.676, 9.251, 18.327], [4.495, 9.667, 18.718], [7.674, 0.547, 22.603], [5.921, 3.311, 24.375], [9.422, 3.307, 24.384], [2.421, 9.936, 22.892], [2.418, 8.564, 24.364], [0.671, 8.524, 22.411], [7.672, 7.27, 24.0], [0.671, 0.551, 22.606], [9.421, 4.68, 22.909], [7.681, 3.27, 22.422], [5.918, 8.565, 24.37], [5.006, 2.025, 19.232], [4.172, 8.524, 22.412], [8.657, 10.119, 15.811], [5.966, 5.732, 19.067], [9.481, 4.976, 17.24], [2.366, 2.197, 20.0], [6.359, 0.523, 19.096], [1.44, 5.165, 18.216], [7.676, 8.519, 22.414], [4.171, 5.797, 22.615], [5.787, 7.359, 20.501], [4.175, 0.55, 22.608], [5.922, 4.685, 22.906], [2.423, 3.31, 24.376], [9.338, 9.71, 20.794], [4.144, 4.448, 18.532], [4.275, 7.05, 18.549], [0.67, 7.272, 23.998], [3.495, 3.982, 16.141], [7.664, 8.228, 20.293], [9.42, 0.864, 24.422], [9.697, 4.379, 20.594], [7.674, 5.796, 22.614], [2.419, 4.683, 22.904], [4.173, 3.272, 22.419], [6.178, 9.914, 20.748], [4.898, 8.523, 16.989], [2.1, 7.286, 20.115], [3.197, 8.711, 13.489], [0.81, 1.215, 14.85], [5.51, 6.052, 16.794], [7.646, 6.747, 18.901], [7.578, 9.387, 18.529], [6.739, 3.973, 17.951], [5.74, 5.302, 14.848], [10.35, 2.37, 18.569], [9.463, 3.479, 10.199], [9.96, 3.34, 14.015], [6.915, 1.346, 15.103], [1.322, 5.983, 15.929], [1.751, 1.019, 18.487], [2.998, 7.884, 16.465], [9.619, 2.218, 20.609], [9.101, 8.503, 17.202], [10.094, 10.123, 14.221]]}, "run_times": ["melt and quench of 2 cells with the learned potential PET-MAD, 64 runs (164 atoms): 2,056 to 6,137 s each on 4 vCPUs (AMD EPYC, Intel Xeon).", "r²SCAN relaxation, 128 runs (164 atoms): 102 to 1,683 s each on 16 vCPUs (AMD EPYC, Intel Xeon).", "HSE06 single point, 4 runs (164 atoms): 392 to 1,036 s each on 16 vCPUs (AMD EPYC, Intel Xeon)."]}